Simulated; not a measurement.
{"formula": "Sc5MoRu6", "space_group": "Immm", "property": "orbital make-up of the electronic states", "method": {"name": "r²SCAN, with Löwdin's projections of the states", "program": "our DFT code", "known_error": "In our tests on 61 crystals, our DFT code and VASP agreed within 0.05 eV on a centre and 1 point on a share nine times in ten, but another choice of orbitals often changes a share by 10 to 60% of itself, and typically moves a centre by 0.1 eV, or by 0.3 for an early metal's d and 0.7 for a metal's p."}, "notes": ["Our DFT code projects the states on free atoms' orbitals, made orthogonal by Löwdin's method, and our own script averages over energy, so counts and shares are approximate.", "A shell's centre is the mean energy of the middle 80% of its filled states, over all its element's atoms, and its marks are the means around their 10% and 90% points. Its count includes its share of the bonds, so a formally empty shell has one too.", "Energies are from the Fermi level, and states are counted down to −12 eV, or −17 for Sc 3d and Mo 4d. A shell may have gaps between its marks, so its centre is a mean and needn't be a level. Weight in a distant band can pull a mark far out, and the centre too.", "Densities of states are of both spins, and are converged to about 5%, except beside narrow peaks and in dips. Those at the Fermi level are averaged over about 0.1 eV, so beside a steep edge they take in its tail.", "The rest of the states lies in shells that aren't named, such as most elements' outer s, or in no orbital, as between the atoms. Most metals' empty p shells aren't projected on, so their neighbours' counts and shares take in part of that weight.", "The d shell of Sc is wide enough to take in part of the neighbours' states, so its weight in the filled states and at the Fermi level can be too high."], "values": {"filled_shells": {"Sc 3d": {"electrons_per_atom": 1.8, "centre_eV": -1.94, "lower_mark_eV": -3.6, "upper_mark_eV": -0.5}, "Mo 4d": {"electrons_per_atom": 5.0, "centre_eV": -3.07, "lower_mark_eV": -4.1, "upper_mark_eV": -0.8}, "Ru 4d": {"electrons_per_atom": 7.5, "centre_eV": -2.02, "lower_mark_eV": -3.6, "upper_mark_eV": -0.7}}, "states_at_the_fermi_level_per_eV_per_atom": 0.45, "mean_states_per_eV_per_atom_in_ranges_from_the_fermi_level": {"−1.5 to 0 eV": 1.27, "−0.3 to 0 eV": 0.61, "0 to 0.3 eV": 0.36, "0 to 1.5 eV": 0.48}, "shares_at_the_fermi_level_percent": {"Ru 4d": 36, "Sc 3d": 27, "Mo 4d": 9, "the rest": 28}, "states_at_the_fermi_level_per_eV_per_atom_of_its_element": {"Sc 3d": 0.3, "Mo 4d": 0.5, "Ru 4d": 0.32}}, "structure": {"cell": {"a": 4.49, "b": 6.364, "c": 13.42}, "sites": [["Sc", "2a", 0, 0, 0], ["Sc", "4i", 0, 0, 0.3311], ["Sc", "4j", 0.5, 0, 0.1659], ["Mo", "2d", 0.5, 0, 0.5], ["Ru", "4h", 0, 0.2354, 0.5], ["Ru", "8l", 0, 0.2576, 0.1602]], "relaxed_in": "r²SCAN", "starting_structure": "a calculated one from the Alexandria database"}, "ground_state": {"method": "r²SCAN", "program": "our DFT code", "energy_above_hull_meV_per_atom": 0, "magnetic_order": "none"}, "notes_on_the_results": {"notes": ["Within 1.5 eV of the Fermi level the density of states, per eV and atom and averaged over about 0.1 eV, is highest (1.92) at −1.20 eV. Within 1.5 eV of the Fermi level it is lowest (0.15) at +0.85 eV."]}, "run_times": {"this_property": ["Our DFT code, r²SCAN single point with density of states (12 atoms, 8×8×8 k-mesh, 16×16×16 k-mesh for the density of states): 55 s on 16 vCPUs (AMD EPYC)."]}}